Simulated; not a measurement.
{"fragment": "TiF4", "formula": "TiF4", "covered_by": "Ti*, 24 in the cell, or 17.6 a nm²", "face": "C54-TiSi₂(111)", "about": "Part of a network of reactions for the thermal atomic layer deposition of TiSi2 on itself. The slab was cut from the crystal at rev-vdW-DF2's lattice (a = 4.805, b = 8.267, c = 8.541 Å), and is 6.9 Å thick, with its lowest 42% of atoms held and Si outermost. In rev-vdW-DF2 it had the lowest surface energy of 26 endings of 9 low-index faces that aren't polar, each in its smallest cell, at chemical potentials midway between those of the film's equilibria with its two neighbouring solids. In rev-vdW-DF2's tests of this slab with Cl, CO and an adatom, a finer k-mesh than the energies' moved an energy of adsorption by up to 0.01 eV (1.1%), a wider cell (where the site was the same) by 0.006 eV (0.5%), and more held layers by 0.04 eV (3.5%), where the percentages are of those energies' mean size. The film is taken to be this form of the crystal, though it may grow in another, or be amorphous.", "method": "Plane-wave PAW DFT in our DFT code. rev-vdW-DF2 made the structures and vibrations, from starts that learned potentials proposed, and r²SCAN+rVV10, optB88-vdW and RPBE are single points on those structures. optB88-vdW is close kin to rev-vdW-DF2, so their agreement shows little. RPBE has no dispersion, so it binds large fragments too weakly, to the slab and to each other. A star marks what is adsorbed. Energies are electronic, with no zero-point energy unless they say so. PET-MAD ran with D3 dispersion. The slab is Ti24Si48, with its lowest 30 atoms held, in a cell of 1.36 nm² by 25 Å, with a dipole correction. Its k-mesh is 2×2 shifted for structures and 3×3 for energies, which are extrapolated from a Gaussian smearing of 0.2 eV. Each energy had a search for lower electronic states. rev-vdW-DF2's also tested for a magnet, and the other methods have spin only where it found one. In a bond or a structure the slab's atoms are marked (s) and the layer's (l), and z is from the slab's highest atom under the layer alone. Atoms count as bonded within 1.22 times the sum of their covalent radii plus 0.1 Å, and hollows of different stacking aren't told apart. Wavenumbers are with the slab held still, so by the reduced mass the stretch of a bond to one of its atoms is too low, by up to about half where that atom is much the lighter. The layer is held still too, so the stretch of a heavy atom's bond to one of its light atoms can be several times too low. The layer serves as the surface. Its atoms stay near their places in the lowest arrangement found in which all touch the slab, and none of the slab's moves by over about 1.8 Å. Each energy is taken against that layer alone. Whatever the equation names is added to the whole layer. Whether such a layer would form, or last at a process's temperature, isn't tested here.", "the_layer_alone_in_rev-vdW-DF2": {"copies_by_their_bonds": {"Ti to 2 Si": 6, "Ti to 1 Si": 6, "Ti to 4 Si and 2 Ti": 6, "Ti to 3 Si and 1 Ti": 6}, "contacts_of_bonding_length_between_copies": {"Ti–Ti": 78}, "it_rebuilds_the_face": "It moves atoms of the slab by up to about 0.9 Å."}, "known_errors": ["Against 9 binding energies of H, O and small molecules on Ru, Rh and Ir, derived from measurements, the mean absolute error was 0.33 eV (29% of the mean size) in rev-vdW-DF2, 0.49 (43%) in r²SCAN+rVV10, 0.33 (29%) in optB88-vdW and 0.29 (25%) in RPBE. In rev-vdW-DF2, all of them were too strong. RPBE's error is mostly that of NH₃ and two alkanes, which it binds too weakly or not at all. In rev-vdW-DF2, 7 differences between them of over 0.2 eV (0.61 on average) were 25% off, and 100% had the right sign. So rev-vdW-DF2 missed our pass mark (0.2 eV and 25%, with differences under 50% off and 85% right in sign). Trends between faces are barely tested. No measured case had a halogen, a precursor or a large ligand, or was on Mo or a compound.", "In all 26 whole reactions that were checked against tabulated enthalpies (of metal halides, carbonyls and RuO₄), all four methods put the way from the gaseous precursor to the film too far uphill, by a mean 1.6 to 1.9 eV a molecule (47% to 57% of the mean size). Their spread doesn't show this error, and how it's shared among the steps is unknown.", "That check is of clean faces. Among spectators only two values were checked, water's binding among O on Ru and CO's barrier to burning among O on Rh (with 0.44 of a layer, against the measured 0.5), and the mean absolute error was 0.18 eV (20% of the mean size) in rev-vdW-DF2, 0.33 (37%) in r²SCAN+rVV10, 0.18 (21%) in optB88-vdW and 0.27 (30%) in RPBE. These are too few for a pass.", "A lower arrangement may exist. A fragment that is no step's reactant has seldom had such a start.", "Of 161 random states and tops on covered faces, a search twice as long from another seed found one lower by over 0.1 eV for 29 (18%), by 1.12 eV at most, and only a higher one for 25. It found one for 1 of the 2 that had none.", "In 14 random cases with no spin in the narrower cells, VASP's r²SCAN+rVV10 gave the saddles' heights over their two ends within 0.008 eV of this program's on average (1.0% of their mean size), and 0.04 eV at worst."], "search": "The learned potential PET-MAD relaxed 112 starts, and then 96 changes to the lowest. The starts brought the free molecule down onto the layer, and as that could bond its centre to the surface, 72 more were docked. Another learned potential relaxed the lowest again, with more starts. DFT relaxed 5 of the proposed structures.", "reaction": "TiF4(g) → TiF4*", "its_energy_eV": {"covered": {"rev-vdW-DF2": -4.59, "r²SCAN+rVV10": -4.99, "optB88-vdW": -4.72, "RPBE": -3.26, "range": "1.73 eV, 39% of their mean size (0.40 eV without RPBE)", "signs": "agree"}, "clean": {"rev-vdW-DF2": -0.22, "r²SCAN+rVV10": -0.28, "optB88-vdW": -0.31, "RPBE": 0.09}}, "rise_from_the_clean_face_eV": {"rev-vdW-DF2": -4.36, "r²SCAN+rVV10": -4.71, "optB88-vdW": -4.42, "RPBE": -3.36, "range": "1.35 eV, 32% of their mean size (0.35 eV without RPBE)", "signs": "agree"}, "in_rev-vdW-DF2": {"bonded": "Ti to 7 Ti; F to 2 Ti (×2); F to 1 Ti (×2)", "bonded_on_the_clean_face": "no bond to the slab", "bonds_to_the_slab_Å": {"Ti1–Ti(l)": [2.76, 2.8, 2.87, 3.02, 3.15, 3.25, 3.4], "F2–Ti(l)": [2.04, 2.17], "F3–Ti(l)": [2.05], "F4–Ti(l)": [1.96], "F5–Ti(l)": [2.13, 2.19]}, "own_bonds_Å": {"Ti1–F2": 2.11, "Ti1–F3": 2.02, "Ti1–F4": 2.02, "Ti1–F5": 2.09}, "bader_charge_e": -1.89, "bader_charges_e": {"Ti1": 1.21, "F2": -0.78, "F3": -0.77, "F4": -0.76, "F5": -0.8}, "work_function_eV": {"the_layer_alone": 3.52, "with_it": 3.78}, "moment_of_the_cell_μB": {"the_layer_alone": 4.54, "with_it": 1.06}, "wavenumbers_cm-1": "113 123 136 172 181 192 234 255 275 303 344 369 388 406 431", "structure_Å": "Ti1 0.00 0.00 3.32; F2 -1.22 -1.72 3.52; F3 1.13 -1.49 4.09; F4 -1.60 0.89 4.17; F5 1.36 1.55 3.66; Ti(l) 0.65 2.11 1.67; Ti(l) -2.23 -1.76 1.75; Ti(l) 3.09 1.16 2.48; Ti(l) 0.48 -2.64 2.53; Ti(l) -2.62 1.28 2.54; Ti(l) -1.24 0.50 0.47; Ti(l) 1.55 -0.47 0.96"}, "notes": ["TiF4* is bound differently on the clean face (no bond to the slab), so the two faces' values are of unlike states."], "doubts": ["Some of these results are doubtful; see the notes after them."], "notes_on_the_results": {"doubts": ["TiF4* had the program's warning on its electronic state: changed order."]}, "run_times": ["a search for a fragment's layers with the learned potential PET-MAD (104 atoms): 3,936 s on 16 vCPUs (AMD EPYC).", "anneals by molecular dynamics, and relaxations with a learned potential, and not DFT (96 atoms): 111 s on one shared H100.", "relaxations with a learned potential, and not DFT, 2 runs (96 to 101 atoms): 1 to 39 s each on one shared H100.", "rev-vdW-DF2 relaxation of a slab in our DFT code, 10 runs (96 to 101 atoms): 194 to 1,631 s each on 16 vCPUs (AMD EPYC, Intel Xeon).", "rev-vdW-DF2 single point on a slab in our DFT code, with a search for lower electronic states, 3 runs (96 atoms): 204 to 1,617 s each on 16 vCPUs (AMD EPYC, Intel Xeon).", "a search for a fragment's poses with the learned potential PET-MAD (101 atoms): 1,052 s on 16 vCPUs (AMD EPYC).", "r²SCAN+rVV10 single point on a slab in our DFT code, with a search for lower electronic states (96 atoms): 794 s on 16 vCPUs (Intel Xeon).", "optB88-vdW single point on a slab in our DFT code, with a search for lower electronic states (96 atoms): 272 s on 16 vCPUs (AMD EPYC).", "RPBE single point on a slab in our DFT code, with a search for lower electronic states (96 atoms): 392 s on 16 vCPUs (Intel Xeon).", "rev-vdW-DF2 single point on a slab in our DFT code, with a search for lower electronic states, 2 runs (101 atoms): 709 to 3,745 s each on 32 vCPUs (AMD EPYC, Intel Xeon).", "rev-vdW-DF2 force constants of an adsorbate by finite differences in our DFT code (101 atoms): 1,977 s on 16 vCPUs (Intel Xeon).", "r²SCAN+rVV10 single point on a slab in our DFT code, with a search for lower electronic states (101 atoms): 763 s on 32 vCPUs (AMD EPYC).", "optB88-vdW single point on a slab in our DFT code, with a search for lower electronic states (101 atoms): 696 s on 32 vCPUs (Intel Xeon).", "RPBE single point on a slab in our DFT code, with a search for lower electronic states (101 atoms): 218 s on 32 vCPUs (AMD EPYC)."]}